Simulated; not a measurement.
{"fragment": "MoCl4", "formula": "MoCl4", "covered_by": "O*, 7 in the cell, or 6.2 a nm²", "face": "Mo(110)", "about": "Part of a network of reactions for the thermal atomic layer deposition of Mo on itself. The slab was cut from the crystal at rev-vdW-DF2's lattice (a = 3.149 Å), and is 6.7 Å thick, with its lowest 50% of atoms held. In rev-vdW-DF2's tests of this slab with Cl, CO and an adatom, a finer k-mesh than the energies' moved an energy of adsorption by up to 0.03 eV (1.5%), a wider cell (where the site was the same) by 0.02 eV (0.8%), and more held layers by 0.02 eV (0.9%), where the percentages are of those energies' mean size. ", "method": "Plane-wave PAW DFT in our DFT code. rev-vdW-DF2 made the structures and vibrations, from starts that learned potentials proposed, and r²SCAN+rVV10, optB88-vdW and RPBE are single points on those structures. optB88-vdW is close kin to rev-vdW-DF2, so their agreement shows little. RPBE has no dispersion, so it binds large fragments too weakly, to the slab and to each other. A star marks what is adsorbed. Energies are electronic, with no zero-point energy unless they say so. PET-MAD ran with D3 dispersion. The slab is Mo64, with its lowest 32 atoms held, in a cell of 1.12 nm² by 22.5 Å, with a dipole correction. Its k-mesh is 2×2 shifted for structures and 3×3 for energies, which are extrapolated from a Gaussian smearing of 0.2 eV. Each energy had a search for lower electronic states. rev-vdW-DF2's also tested for a magnet, and the other methods have spin only where it found one. In a bond or a structure the slab's atoms are marked (s) and the layer's (l), and z is from the slab's highest atom under the layer alone. Atoms count as bonded within 1.22 times the sum of their covalent radii plus 0.1 Å, and hollows of different stacking aren't told apart. Wavenumbers are with the slab held still, so by the reduced mass the stretch of a bond to one of its atoms is too low, by up to about half where that atom is much the lighter. The layer is held still too, so the stretch of a heavy atom's bond to one of its light atoms can be several times too low. The layer's copies are spectators, and whatever the equation names is added to them. Every structure has that same count, which stay whole on the slab but are arranged anew, and its energy is taken against the layer alone, as its own search arranged it, which needn't be the lowest way. What is added can squeeze the spectators into the rest of a small cell, which can cost more than on a wide face at this coverage. Only a metal atom that is added, bare or in a complex, may bond to spectators, and not if one of its ligands is their like. Any other bond to one counts as another species, and so as another step. Whether such a layer would form, or last at a process's temperature, isn't tested here.", "the_layer_alone_in_rev-vdW-DF2": {"copies_by_their_bonds": {"O to 3 Mo": 7}}, "known_errors": ["Against 9 binding energies of H, O and small molecules on Ru, Rh and Ir, derived from measurements, the mean absolute error was 0.33 eV (29% of the mean size) in rev-vdW-DF2, 0.49 (43%) in r²SCAN+rVV10, 0.33 (29%) in optB88-vdW and 0.29 (25%) in RPBE. In rev-vdW-DF2, all of them were too strong. RPBE's error is mostly that of NH₃ and two alkanes, which it binds too weakly or not at all. In rev-vdW-DF2, 7 differences between them of over 0.2 eV (0.61 on average) were 25% off, and 100% had the right sign. So rev-vdW-DF2 missed our pass mark (0.2 eV and 25%, with differences under 50% off and 85% right in sign). Trends between faces are barely tested. No measured case had a halogen, a precursor or a large ligand, or was on Mo or a compound.", "In all 26 whole reactions that were checked against tabulated enthalpies (of metal halides, carbonyls and RuO₄), all four methods put the way from the gaseous precursor to the film too far uphill, by a mean 1.6 to 1.9 eV a molecule (47% to 57% of the mean size). Their spread doesn't show this error, and how it's shared among the steps is unknown.", "That check is of clean faces. Among spectators only two values were checked, water's binding among O on Ru and CO's barrier to burning among O on Rh (with 0.44 of a layer, against the measured 0.5), and the mean absolute error was 0.18 eV (20% of the mean size) in rev-vdW-DF2, 0.33 (37%) in r²SCAN+rVV10, 0.18 (21%) in optB88-vdW and 0.27 (30%) in RPBE. These are too few for a pass.", "A lower arrangement may exist. A fragment that is no step's reactant has seldom had such a start.", "Of 161 random states and tops on covered faces, a search twice as long from another seed found one lower by over 0.1 eV for 29 (18%), by 1.12 eV at most, and only a higher one for 25. It found one for 1 of the 2 that had none.", "In 14 random cases with no spin in the narrower cells, VASP's r²SCAN+rVV10 gave the saddles' heights over their two ends within 0.008 eV of this program's on average (1.0% of their mean size), and 0.04 eV at worst."], "search": "The learned potential PET-MAD relaxed 56 starts, and then 32 changes to the lowest. The starts brought the free molecule down onto the layer or into a hole in it, or took its poses from the clean face, so a lower form may lie behind a barrier. Some were set aside, as it broke up (9 starts). Another learned potential relaxed the lowest again. DFT relaxed 5 of the proposed structures.", "reaction": "MoCl4(g) → MoCl4*", "its_energy_eV": {"covered": {"rev-vdW-DF2": -4.7, "r²SCAN+rVV10": -4.8, "optB88-vdW": -4.54, "RPBE": -2.4, "range": "2.40 eV, 58% of their mean size (0.26 eV without RPBE)", "signs": "agree"}, "clean": {"rev-vdW-DF2": -5.74, "r²SCAN+rVV10": -5.91, "optB88-vdW": -5.64, "RPBE": -3.59}}, "rise_from_the_clean_face_eV": {"rev-vdW-DF2": 1.04, "r²SCAN+rVV10": 1.12, "optB88-vdW": 1.1, "RPBE": 1.19, "range": "0.15 eV, 13% of their mean size (0.08 eV without RPBE)", "signs": "agree"}, "entrance": "PET-MAD pressed the molecule through the layer onto the slab and lifted it off in several ways, and DFT relaxed only the highest point of the lowest one or two, with the height of its centre held and springs that keep its bonds from stretching far, which can raise it. A point whose layer then moved by over 0.8 Å is passed over, so the easiest way in may be lower. It lay 3.3 Å from the slab, and at -0.40 eV against the free molecule in rev-vdW-DF2. So no clear barrier over the gas was seen, but the potential may hide one further in.", "in_rev-vdW-DF2": {"bonded": "Mo to 4 Mo; Cl to 1 Mo (×3); Cl to 2 Mo", "bonded_on_the_clean_face": "Mo to 4 Mo; Cl to 1 Mo (×2); Cl to 3 Mo (×2)", "bonds_to_the_slab_Å": {"Mo1–Mo(s)": [2.55, 2.68, 2.94, 3.1], "Cl2–Mo(s)": [2.48], "Cl3–Mo(s)": [2.55, 2.63], "Cl4–Mo(s)": [2.49], "Cl5–Mo(s)": [2.5]}, "own_bonds_Å": {"Mo1–Cl2": 2.43, "Mo1–Cl3": 2.53, "Mo1–Cl4": 2.42, "Mo1–Cl5": 2.44}, "bader_charge_e": -1.34, "bader_charges_e": {"Mo1": 0.82, "Cl2": -0.52, "Cl3": -0.54, "Cl4": -0.55, "Cl5": -0.55}, "work_function_eV": {"the_layer_alone": 5.21, "with_it": 5.21}, "wavenumbers_cm-1": "45 64 79 109 128 161 173 182 190 196 206 246 269 292 303", "to_the_nearest_spectators_Å": ["Cl2–O(l) 3.17", "Cl3–O(l) 3.23", "Cl3–O(l) 3.37"], "structure_Å": "Mo1 0.00 0.00 2.00; Cl2 1.70 1.69 2.38; Cl3 -1.92 -1.64 2.16; Cl4 -1.77 1.59 2.46; Cl5 1.84 -1.54 2.44; Mo(s) 1.10 1.40 -0.01; Mo(s) 1.98 -1.25 -0.04; Mo(s) -1.64 1.38 -0.01; Mo(s) -0.77 -1.25 -0.08; Mo(s) -3.44 -1.34 0.04; O(l) 4.27 3.06 1.12; O(l) -4.97 -2.08 1.20; O(l) -1.29 -4.78 1.12"}, "doubts": ["Some of these results are doubtful; see the notes after them."], "notes_on_the_results": {"doubts": ["On PET-MAD 9 of 56 starts of MoCl4* broke up, so it may split where it reaches the slab, as most of those starts put it in a ready hole in the layer. Its state is only the lowest that stayed whole.", "In rev-vdW-DF2 4 of 5 starts of MoCl4* on the clean face didn't stay as they were. The lowest of those became MoCl2* + 2 Cl*, 0.98 eV below the given state, which may be short-lived.", "On PET-MAD 63 of 64 starts of MoCl4* on the clean face broke up, so it may split as it lands. Its state is only the lowest that stayed whole."]}, "run_times": ["a search for a fragment's layers with the learned potential PET-MAD (89 atoms): 1,288 s on 16 vCPUs (AMD EPYC).", "anneals by molecular dynamics, and relaxations with a learned potential, and not DFT (71 atoms): 128 s on one shared H100.", "relaxations with a learned potential, and not DFT, 2 runs (71 to 76 atoms): 1 to 2 s each on one shared H100.", "rev-vdW-DF2 relaxation of a slab in our DFT code, 10 runs (71 to 76 atoms): 40 to 845 s each on 16 vCPUs (AMD EPYC, Intel Xeon).", "rev-vdW-DF2 single point on a slab in our DFT code, with a search for lower electronic states, 7 runs (71 to 76 atoms): 17 to 692 s each on 16 vCPUs (AMD EPYC, Intel Xeon).", "a search for a fragment's poses with the learned potential PET-MAD (69 atoms): 373 s on 16 vCPUs (AMD EPYC).", "a search for a fragment's poses among spectators with the learned potential PET-MAD (76 atoms): 363 s on 16 vCPUs (AMD EPYC).", "r²SCAN+rVV10 single point on a slab in our DFT code, with a search for lower electronic states, 4 runs (71 to 76 atoms): 104 to 653 s each on 16 vCPUs (AMD EPYC, Intel Xeon).", "optB88-vdW single point on a slab in our DFT code, with a search for lower electronic states, 4 runs (71 to 76 atoms): 41 to 561 s each on 16 vCPUs (AMD EPYC, Intel Xeon).", "RPBE single point on a slab in our DFT code, with a search for lower electronic states, 4 runs (71 to 76 atoms): 33 to 771 s each on 16 vCPUs (AMD EPYC, Intel Xeon).", "rev-vdW-DF2 force constants of an adsorbate by finite differences in our DFT code (76 atoms): 406 s on 16 vCPUs (AMD EPYC).", "rev-vdW-DF2 relaxation with a molecule's height held in our DFT code, with the learned potential PET-MAD choosing the steps, 2 runs (76 atoms): 206 to 274 s each on 16 vCPUs (AMD EPYC)."]}